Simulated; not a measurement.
{"formula": "HfAl3", "space_group": "I4/mmm", "property": "surface energy and work function", "of": {"face": "(1 0 1)", "termination": "half a plane of Al, with Al at 0.90 Å and Hf at 1.79 Å beneath it as cut"}, "method": {"name": "r²SCAN on a slab", "program": "dft", "known_error": "In our r²SCAN tests, work functions were 0.2 eV too low on average and up to 0.7 (37 faces of 16 crystals), and five elements' mean surface energies within 21% of measurement; compounds' are untested."}, "notes": ["The surface stress is rough: in our test on one face of a metal, it went from 0.8 to 1.9 N/m with the mesh and the thickness.", "The cut leaves half of one plane on each side, and a face that ends in a whole plane can have very different values.", "The cut breaks 31.6 Al–Al (2.77 to 2.96 Å) and 21.1 Hf–Al (2.77 to 2.96 Å) bonds per nm², for the two new faces together.", "The slab is bare and stoichiometric. A learned potential (PET-OMat) chose its cut and starting positions, from which r²SCAN relaxed it. A reconstruction may have been missed, and no other thickness was tried.", "The values leave out spin–orbit coupling."], "caution": "The crystal's structure or ground state is in some doubt; see the notes after the results.", "values": {"surface_energy_J_per_m2": 1.74, "work_function_eV": 4.37, "tensile_surface_stress_averaged_over_directions_N_per_m": 1.3, "outer_atoms_move_out_from_slab_middle_A": {"Al": -0.19}}, "structure": {"cell": {"a": 3.921, "c": 8.858}, "sites": [["Hf", "2a", 0, 0, 0], ["Al", "2b", 0, 0, 0.5], ["Al", "4d", 0, 0.5, 0.25]], "relaxed_in": "r²SCAN", "starting_structure": "a calculated one from the Materials Project", "slab": {"atoms": 32, "thickness_A": 14.3, "surface_cell": {"a": 5.23, "b": 7.62, "gamma": 107.4}}}, "ground_state": {"method": "r²SCAN", "program": "dft", "energy_above_hull_meV_per_atom": 14, "magnetic_order": "none"}, "notes_on_the_results": {"notes": ["Another cut of this face gives 1.87 J/m², as the mean of its two sides.", "The remaining notes are on the crystal's structure and ground state.", "The crystal lies 14 meV per atom above another structure of this formula, one from the Materials Project in space group I4/mmm too but with its atoms arranged differently."]}, "run_times": {"this_property": ["The learned potential PET-OMat, first guess at the structure, which DFT may not use (4 atoms): 9 s on 4 vCPUs (Intel Xeon).", "The learned potential PET-OMat, screening and relaxations of candidate slabs, 3 runs (at most 112 atoms): from 25 s (1 face) to 1.8 min (13 faces) on 16 vCPUs, summing to 2.7 min.", "r²SCAN relaxation in a fixed cell, 4 runs (cell with vacuum): from 12 s (16 atoms, 100 k-points, 4 steps) to 44 s (32 atoms, 35 k-points, 4 steps) on 16 vCPUs (AMD EPYC), summing to 1.8 min.", "r²SCAN single point, 4 runs: from 17 s (8 atoms, 1,672 k-points) to 51 s (32 atoms, 88 k-points, cell with vacuum) on 16 vCPUs (AMD EPYC), summing to 2.0 min.", "r²SCAN single point, 4 runs: from 20 s (4 atoms, 2,940 k-points) to 39 s (4 atoms, 3,080 k-points) on 4 vCPUs (AMD EPYC), summing to 1.9 min.", "Together these used 1.9 vCPU-hours.", "These runs were for 4 cuts of its faces together."]}}